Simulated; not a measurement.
{"formula": "K2Te3", "space_group": "Pnma", "property": "band gap under pressure", "method": {"name": "r²SCAN+rVV10, from cells of slightly less and more volume with the shape and atoms relaxed, at 0 K", "program": "dft", "known_error": "In our tests of r²SCAN on nine mostly stiff crystals without moments, the gap's dE/d ln V was on average 1.0 eV from the measured one and its dE/dP 7 meV per GPa, though a soft crystal's error per GPa can be many times that."}, "notes": ["The slopes leave out spin–orbit coupling, which can change them.", "The remaining notes are on the crystal's structure and ground state.", "Without spin–orbit coupling, a narrow gap in r²SCAN+rVV10 of a compound of Sb, Te, Hg or Tl can be too wide as well as too narrow."], "caution": "Some of these results are doubtful; see the notes after them.", "structure": {"cell": {"a": 15.983, "b": 10.077, "c": 4.569}, "sites": [["K", "8d", 0.1232, 0.0296, 0.2199], ["Te", "4c", 0.0169, 0.25, 0.696], ["Te", "4c", 0.2392, 0.25, 0.7915], ["Te", "4c", 0.3767, 0.25, 0.1882]], "relaxed_in": "r²SCAN+rVV10", "starting_structure": "a measured one from the Crystallography Open Database"}, "values": {"gap_slope_with_pressure_meV_per_GPa": 35.7, "gap_slope_with_log_volume_eV": -0.63, "least_direct_gap_slope_with_log_volume_eV": -1.56, "hydrostatic_bulk_modulus_GPa": 17.5}, "ground_state": {"method": "r²SCAN+rVV10", "program": "dft", "energy_above_hull_meV_per_atom": 0, "band_gap_eV": 0.82, "band_gap_with_spin_orbit_eV": 0.8, "magnetic_order": "none"}, "notes_on_the_results": {"notes": ["With 2% less and more volume (steps of 0.02 in ln V), and the shape and atoms relaxed, the pressure changes by +0.37 and −0.33 GPa, which is a bulk modulus of 17.5 GPa. Each 1% of volume changes a by 0.13%, b by 0.32% and c by 0.55%.", "The r²SCAN+rVV10 gap changes by +13 meV when squeezed and by −12 meV when stretched, so dE/d ln V is −0.63 eV and dE/dP is 35.7 meV per GPa.", "The least direct gap changes by +33 meV when squeezed and by −30 meV when stretched, so its dE/d ln V is −1.56 eV and its dE/dP is 88.9 meV per GPa.", "A slope of under 1 eV in the volume is within the method's error, so even its sign is unsure.", "The remaining notes are on the crystal's structure and ground state.", "Learned potentials relaxed some other structures of this formula and put them higher, and DFT didn't calculate them, so one may still be lower."]}, "run_times": {"this_property": ["r²SCAN+rVV10 relaxation in a fixed cell, 8 runs (20 atoms, 60 k-points): from 13 s (1 step) to 49 s (5 steps) on 16 vCPUs, summing to 4.0 min.", "r²SCAN+rVV10 single point with band energies, 3 runs (20 atoms, 36 k-points): from 27 s to 40 s (both of those: bands at 53 k-points) on 16 vCPUs (Intel Xeon), summing to 1.8 min.", "Together these used 92 vCPU-minutes."]}}